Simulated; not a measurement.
{"formula": "C6H8Mn3O10P2", "space_group": "P2_1/c", "property": "band gap", "method": {"name": "HSE06, without phonons or spin–orbit coupling", "program": "dft"}, "notes": ["The least direct gap is taken within one spin.", "Excitations within a partly filled d shell can absorb light far below this gap.", "Coordinates of k are in the reciprocal axes of the conventional cell.", "The remaining notes are on the crystal's structure and ground state.", "r²SCAN+rVV10 can choose the wrong magnetic order, or give one to a crystal that really has none."], "caution": "The crystal's structure or ground state is in some doubt; see the notes after the results.", "structure": {"cell": {"a": 8.133, "b": 9.31, "c": 9.141, "beta": 104.23}, "sites": [["Mn", "2a", 0, 0, 0], ["Mn", "4e", 0.0732, 0.1345, 0.6126], ["H", "4e", 0.3623, 0.7129, 0.6476], ["H", "4e", 0.3675, 0.6523, 0.8298], ["H", "4e", 0.421, 0.5903, 0.4274], ["H", "4e", 0.4356, 0.5352, 0.2493], ["C", "4e", 0.3412, 0.7464, 0.7561], ["C", "4e", 0.3577, 0.1612, 0.1327], ["C", "4e", 0.4541, 0.6282, 0.3247], ["P", "4e", 0.1207, 0.7132, 0.2301], ["O", "4e", 0.0128, 0.6512, 0.6813], ["O", "4e", 0.0719, 0.5924, 0.1113], ["O", "4e", 0.0879, 0.6724, 0.3829], ["O", "4e", 0.26, 0.0575, 0.0909], ["O", "4e", 0.3113, 0.2089, 0.6412]], "relaxed_in": "r²SCAN+rVV10", "starting_structure": "a measured one from the Crystallography Open Database"}, "values": {"band_gap_eV": 4.5, "gap_type": "between opposite spins", "valence_top_at": "zone-boundary point k = (0.5, 0, 0)", "conduction_bottom_at": "Γ", "least_direct_gap_eV": 4.7, "least_direct_gap_at": "Γ"}, "ground_state": {"method": "r²SCAN+rVV10", "program": "dft", "energy_above_hull_meV_per_atom": 125, "band_gap_eV": 2.72, "magnetic_order": "ferrimagnetic", "kind_of_order_is_decided_in_this_method": false}, "notes_on_the_results": {"notes": ["The valence top is in the minority spin, and the conduction bottom in the other.", "The remaining notes are on the crystal's structure and ground state.", "The magnetic order is undecided, since the lowest states are too close to rank with confidence.", "The gap depends on the order: in r²SCAN+rVV10 and on the same k-points, another state, with opposed spins and no net moment, has a gap that is 0.10 eV wider."], "on_the_method": {"known_error": "We have no test on such salts of divalent manganese, and in our tests on ten ionic halides without moments, to which it gave 4 to 6 eV, HSE06 was 1.1 to 2.6 eV narrower than the measured band gap."}}, "run_times": {"this_property": ["HSE06 single point with band energies (58 atoms, 12 k-points, bands at 7 k-points, spin-polarised): 68 s on 32 vCPUs (AMD EPYC)."]}}